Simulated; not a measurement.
{"material": "amorphous TiO₂ on GaN", "family": "amorphous insulators on GaN and silicon carbide", "design": {"channel": "GaN", "host": "Ti", "guest": null, "share": 0.4, "nitrogen": 0}, "what": "one periodic stack of amorphous TiO₂ and GaN(0001), with two interfaces", "formula": "Ga120Ti36H18N120O81", "method": "Quenched from the melt with the learned potential PET-MAD, and partly relaxed in r²SCAN with the channel's inner planes held. The barriers use this stack's line-up, HSE06 edges for the channel, and dielectric-dependent PBE0 edges for the vibrating glass. The channel is two mirrored halves, whose backs are capped with hydrogen and face each other across a gap.", "check_against_measurements": {"summary": "Barriers for holes were compared with 18 photoemission values from three groups, mostly of simple oxides on GaN. A change of insulator within one group's values was 0.63 eV off, against 1.03 eV for predicting no change, but among the metal oxides alone it was hardly better than predicting no change. Barriers for electrons failed the same check (1.6 eV off, no better than no change), and oxynitrides, the interface's own dipole and the other properties are unchecked.", "properties": {"barrier for holes": {"bar": "missed, with an error in a change of 0.63 eV, where 0.5 was allowed and predicting no change gives 1.03", "least_change_taken_as_resolved": "0.65 eV"}}, "failed": {"barrier for electrons": "an error in a change of 1.63 eV, against a bar of 0.50 and 1.60 for predicting no change"}}, "caveats": ["The hybrid's gaps of these glasses can miss those of real films by about 2 eV either way. Silica's is 9.9 eV against a measured 8.9 (Afanas'ev and Stesmans, 2000), and MgO's barriers on GaN are 2.3 eV for holes and 0.1 for electrons, against a measured 1.2 and 2.8 (Supardan and colleagues, 2019)."], "caution": "Some of these results are doubtful; see the notes after them.", "against_photoemission": "In this design's mean, the insulator's conduction edge over the channel's valence edge is 0.48 eV above one group's measured value, and the barrier for holes is 0.53 eV above one group's measured value.", "quench_ps": 14.1, "barriers_ev": {"electrons": 0.654, "holes": 0.853}, "r2scan_gap_at_one_k_point_ev": 2.298, "largest_force_left_ev_angstrom": 0.113, "structure_from_learned_potential": {"lattice_angstrom": [[9.567, 5.524, 0.0], [-9.567, 5.524, 0.0], [0.0, 0.0, 46.828]], "sites_fractional": [["Ga", 0.9969, 0.4978, 0.5992], ["Ga", 0.1625, 0.8366, 0.5979], ["Ga", 0.9938, 0.0015, 0.597], ["Ga", 0.1684, 0.3326, 0.5992], ["Ga", 0.3266, 0.66, 0.6014], ["Ga", 0.3334, 0.1716, 0.5956], ["Ga", 0.5053, 0.5011, 0.5999], ["Ga", 0.6614, 0.832, 0.5975], ["Ga", 0.4968, 0.0009, 0.6025], ["Ga", 0.6652, 0.3361, 0.5992], ["Ga", 0.8352, 0.673, 0.6002], ["Ga", 0.8299, 0.1658, 0.5986], ["N", 0.163, 0.6673, 0.5867], ["N", 0.3336, 0.001, 0.5855], ["N", 0.1629, 0.1658, 0.5844], ["N", 0.3369, 0.5001, 0.5861], ["N", 0.4909, 0.8315, 0.5873], ["N", 0.5023, 0.3362, 0.5841], ["N", 0.6683, 0.6694, 0.5854], ["N", 0.8268, 0.0007, 0.5841], ["N", 0.6621, 0.1657, 0.5864], ["N", 0.8335, 0.5042, 0.5862], ["N", 0.9986, 0.837, 0.5842], ["N", 0.9995, 0.3318, 0.5856], ["Ga", 0.1664, 0.6666, 0.5442], ["Ga", 0.3342, 0.9998, 0.5438], ["Ga", 0.1659, 0.1667, 0.543], ["Ga", 0.3345, 0.5003, 0.5443], ["Ga", 0.4979, 0.8333, 0.5446], ["Ga", 0.5012, 0.3346, 0.5431], ["Ga", 0.6672, 0.6667, 0.5438], ["Ga", 0.8324, 0.0002, 0.543], ["Ga", 0.6653, 0.166, 0.5443], ["Ga", 0.8335, 0.501, 0.5442], ["Ga", 0.9995, 0.8334, 0.5432], ["Ga", 0.0, 0.3329, 0.5438], ["N", 0.0, 0.5, 0.53], ["N", 0.1667, 0.8333, 0.53], ["N", 0.0, 0.0, 0.53], ["N", 0.1667, 0.3333, 0.53], ["N", 0.3333, 0.6667, 0.53], ["N", 0.3333, 0.1667, 0.53], ["N", 0.5, 0.5, 0.53], ["N", 0.6667, 0.8333, 0.53], ["N", 0.5, 0.0, 0.53], ["N", 0.6667, 0.3333, 0.53], ["N", 0.8333, 0.6667, 0.53], ["N", 0.8333, 0.1667, 0.53], ["Ga", 0.0, 0.5, 0.4882], ["Ga", 0.1667, 0.8333, 0.4882], ["Ga", 0.0, 0.0, 0.4882], ["Ga", 0.1667, 0.3333, 0.4882], ["Ga", 0.3333, 0.6667, 0.4882], ["Ga", 0.3333, 0.1667, 0.4882], ["Ga", 0.5, 0.5, 0.4882], ["Ga", 0.6667, 0.8333, 0.4882], ["Ga", 0.5, 0.0, 0.4882], ["Ga", 0.6667, 0.3333, 0.4882], ["Ga", 0.8333, 0.6667, 0.4882], ["Ga", 0.8333, 0.1667, 0.4882], ["N", 0.1667, 0.6667, 0.4746], ["N", 0.3333, 1.0, 0.4746], ["N", 0.1667, 0.1667, 0.4746], ["N", 0.3333, 0.5, 0.4746], ["N", 0.5, 0.8333, 0.4746], ["N", 0.5, 0.3333, 0.4746], ["N", 0.6667, 0.6667, 0.4746], ["N", 0.8333, 1.0, 0.4746], ["N", 0.6667, 0.1667, 0.4746], ["N", 0.8333, 0.5, 0.4746], ["N", 0.0, 0.8333, 0.4746], ["N", 1.0, 0.3333, 0.4746], ["Ga", 0.1667, 0.6667, 0.4328], ["Ga", 0.3333, 1.0, 0.4328], ["Ga", 0.1667, 0.1667, 0.4328], ["Ga", 0.3333, 0.5, 0.4328], ["Ga", 0.5, 0.8333, 0.4328], ["Ga", 0.5, 0.3333, 0.4328], ["Ga", 0.6667, 0.6667, 0.4328], ["Ga", 0.8333, 1.0, 0.4328], ["Ga", 0.6667, 0.1667, 0.4328], ["Ga", 0.8333, 0.5, 0.4328], ["Ga", 0.0, 0.8333, 0.4328], ["Ga", 1.0, 0.3333, 0.4328], ["N", 0.0, 0.5, 0.4191], ["N", 0.1667, 0.8333, 0.4191], ["N", 0.0, 0.0, 0.4191], ["N", 0.1667, 0.3333, 0.4191], ["N", 0.3333, 0.6667, 0.4191], ["N", 0.3333, 0.1667, 0.4191], ["N", 0.5, 0.5, 0.4191], ["N", 0.6667, 0.8333, 0.4191], ["N", 0.5, 0.0, 0.4191], ["N", 0.6667, 0.3333, 0.4191], ["N", 0.8333, 0.6667, 0.4191], ["N", 0.8333, 0.1667, 0.4191], ["Ga", 0.0, 0.5, 0.3773], ["Ga", 0.1667, 0.8333, 0.3773], ["Ga", 0.0, 0.0, 0.3773], ["Ga", 0.1667, 0.3333, 0.3773], ["Ga", 0.3333, 0.6667, 0.3773], ["Ga", 0.3333, 0.1667, 0.3773], ["Ga", 0.5, 0.5, 0.3773], ["Ga", 0.6667, 0.8333, 0.3773], ["Ga", 0.5, 0.0, 0.3773], ["Ga", 0.6667, 0.3333, 0.3773], ["Ga", 0.8333, 0.6667, 0.3773], ["Ga", 0.8333, 0.1667, 0.3773], ["N", 0.1667, 0.6667, 0.3636], ["N", 0.3333, 1.0, 0.3636], ["N", 0.1667, 0.1667, 0.3636], ["N", 0.3333, 0.5, 0.3636], ["N", 0.5, 0.8333, 0.3636], ["N", 0.5, 0.3333, 0.3636], ["N", 0.6667, 0.6667, 0.3636], ["N", 0.8333, 1.0, 0.3636], ["N", 0.6667, 0.1667, 0.3636], ["N", 0.8333, 0.5, 0.3636], ["N", 0.0, 0.8333, 0.3636], ["N", 1.0, 0.3333, 0.3636], ["H", 0.3333, 1.0, 0.3419], ["H", 0.1667, 0.1667, 0.3419], ["H", 0.3333, 0.5, 0.3419], ["H", 0.5, 0.8333, 0.3419], ["H", 0.6667, 0.6667, 0.3419], ["H", 0.6667, 0.1667, 0.3419], ["H", 0.8333, 0.5, 0.3419], ["H", 0.0, 0.8333, 0.3419], ["H", 1.0, 0.3333, 0.3419], ["Ga", 0.0019, 0.5052, 0.9991], ["Ga", 0.1703, 0.8359, 0.0002], ["Ga", 0.9971, 0.9992, 0.9983], ["Ga", 0.1716, 0.3335, 0.9969], ["Ga", 0.3319, 0.6663, 0.0003], ["Ga", 0.3344, 0.1658, 0.0006], ["Ga", 0.5024, 0.5004, 0.0004], ["Ga", 0.6667, 0.832, 0.9998], ["Ga", 0.5013, 0.0021, 0.0], ["Ga", 0.6675, 0.3323, 0.0021], ["Ga", 0.8324, 0.6651, 0.0017], ["Ga", 0.8319, 0.1637, 0.0006], ["N", 0.1663, 0.6679, 0.0144], ["N", 0.3352, 0.0016, 0.0144], ["N", 0.1652, 0.1649, 0.0126], ["N", 0.3342, 0.4999, 0.0131], ["N", 0.5, 0.8337, 0.0128], ["N", 0.5003, 0.3332, 0.0142], ["N", 0.6656, 0.6664, 0.0144], ["N", 0.8327, 0.9979, 0.0143], ["N", 0.6675, 0.1659, 0.0148], ["N", 0.8355, 0.4996, 0.0148], ["N", 0.0011, 0.8345, 0.0126], ["N", 0.0034, 0.3352, 0.0108], ["Ga", 0.1664, 0.6668, 0.0555], ["Ga", 0.3338, 0.0003, 0.0556], ["Ga", 0.166, 0.1664, 0.0546], ["Ga", 0.3331, 0.4996, 0.0549], ["Ga", 0.5002, 0.8335, 0.055], ["Ga", 0.5, 0.3334, 0.0557], ["Ga", 0.6662, 0.6667, 0.0557], ["Ga", 0.8334, 0.9994, 0.0554], ["Ga", 0.6667, 0.1662, 0.0559], ["Ga", 0.8342, 0.5, 0.0559], ["Ga", 0.0006, 0.8342, 0.0549], ["Ga", 0.0011, 0.334, 0.0542], ["N", 0.0, 0.5, 0.0691], ["N", 0.1667, 0.8333, 0.0691], ["N", 0.0, 0.0, 0.0691], ["N", 0.1667, 0.3333, 0.0691], ["N", 0.3333, 0.6667, 0.0691], ["N", 0.3333, 0.1667, 0.0691], ["N", 0.5, 0.5, 0.0691], ["N", 0.6667, 0.8333, 0.0691], ["N", 0.5, 0.0, 0.0691], ["N", 0.6667, 0.3333, 0.0691], ["N", 0.8333, 0.6667, 0.0691], ["N", 0.8333, 0.1667, 0.0691], ["Ga", 0.0, 0.5, 0.1109], ["Ga", 0.1667, 0.8333, 0.1109], ["Ga", 0.0, 0.0, 0.1109], ["Ga", 0.1667, 0.3333, 0.1109], ["Ga", 0.3333, 0.6667, 0.1109], ["Ga", 0.3333, 0.1667, 0.1109], ["Ga", 0.5, 0.5, 0.1109], ["Ga", 0.6667, 0.8333, 0.1109], ["Ga", 0.5, 0.0, 0.1109], ["Ga", 0.6667, 0.3333, 0.1109], ["Ga", 0.8333, 0.6667, 0.1109], ["Ga", 0.8333, 0.1667, 0.1109], ["N", 0.1667, 0.6667, 0.1246], ["N", 0.3333, 1.0, 0.1246], ["N", 0.1667, 0.1667, 0.1246], ["N", 0.3333, 0.5, 0.1246], ["N", 0.5, 0.8333, 0.1246], ["N", 0.5, 0.3333, 0.1246], ["N", 0.6667, 0.6667, 0.1246], ["N", 0.8333, 1.0, 0.1246], ["N", 0.6667, 0.1667, 0.1246], ["N", 0.8333, 0.5, 0.1246], ["N", 0.0, 0.8333, 0.1246], ["N", 1.0, 0.3333, 0.1246], ["Ga", 0.1667, 0.6667, 0.1664], ["Ga", 0.3333, 1.0, 0.1664], ["Ga", 0.1667, 0.1667, 0.1664], ["Ga", 0.3333, 0.5, 0.1664], ["Ga", 0.5, 0.8333, 0.1664], ["Ga", 0.5, 0.3333, 0.1664], ["Ga", 0.6667, 0.6667, 0.1664], ["Ga", 0.8333, 1.0, 0.1664], ["Ga", 0.6667, 0.1667, 0.1664], ["Ga", 0.8333, 0.5, 0.1664], ["Ga", 0.0, 0.8333, 0.1664], ["Ga", 1.0, 0.3333, 0.1664], ["N", 0.0, 0.5, 0.1801], ["N", 0.1667, 0.8333, 0.1801], ["N", 0.0, 0.0, 0.1801], ["N", 0.1667, 0.3333, 0.1801], ["N", 0.3333, 0.6667, 0.1801], ["N", 0.3333, 0.1667, 0.1801], ["N", 0.5, 0.5, 0.1801], ["N", 0.6667, 0.8333, 0.1801], ["N", 0.5, 0.0, 0.1801], ["N", 0.6667, 0.3333, 0.1801], ["N", 0.8333, 0.6667, 0.1801], ["N", 0.8333, 0.1667, 0.1801], ["Ga", 0.0, 0.5, 0.2218], ["Ga", 0.1667, 0.8333, 0.2218], ["Ga", 0.0, 0.0, 0.2218], ["Ga", 0.1667, 0.3333, 0.2218], ["Ga", 0.3333, 0.6667, 0.2218], ["Ga", 0.3333, 0.1667, 0.2218], ["Ga", 0.5, 0.5, 0.2218], ["Ga", 0.6667, 0.8333, 0.2218], ["Ga", 0.5, 0.0, 0.2218], ["Ga", 0.6667, 0.3333, 0.2218], ["Ga", 0.8333, 0.6667, 0.2218], ["Ga", 0.8333, 0.1667, 0.2218], ["N", 0.1667, 0.6667, 0.2355], ["N", 0.3333, 1.0, 0.2355], ["N", 0.1667, 0.1667, 0.2355], ["N", 0.3333, 0.5, 0.2355], ["N", 0.5, 0.8333, 0.2355], ["N", 0.5, 0.3333, 0.2355], ["N", 0.6667, 0.6667, 0.2355], ["N", 0.8333, 1.0, 0.2355], ["N", 0.6667, 0.1667, 0.2355], ["N", 0.8333, 0.5, 0.2355], ["N", 0.0, 0.8333, 0.2355], ["N", 1.0, 0.3333, 0.2355], ["H", 0.3333, 1.0, 0.2573], ["H", 0.1667, 0.1667, 0.2573], ["H", 0.3333, 0.5, 0.2573], ["H", 0.5, 0.8333, 0.2573], ["H", 0.6667, 0.6667, 0.2573], ["H", 0.6667, 0.1667, 0.2573], ["H", 0.8333, 0.5, 0.2573], ["H", 0.0, 0.8333, 0.2573], ["H", 1.0, 0.3333, 0.2573], ["O", 0.6715, 0.8154, 0.9602], ["O", 0.7955, 0.1206, 0.9623], ["O", 0.9525, 0.3255, 0.6861], ["Ti", 0.303, 0.7459, 0.8847], ["Ti", 0.8109, 0.9717, 0.9391], ["Ti", 0.0081, 0.9014, 0.91], ["O", 0.727, 0.3432, 0.689], ["O", 0.8744, 0.5686, 0.7313], ["Ti", 0.3212, 0.4965, 0.7696], ["O", 0.954, 0.9968, 0.6358], ["O", 0.1105, 0.1878, 0.846], ["O", 0.6938, 0.9892, 0.69], ["Ti", 0.8211, 0.3731, 0.7244], ["Ti", 0.0532, 0.2952, 0.7212], ["O", 0.3138, 0.4785, 0.8618], ["O", 0.9458, 0.4997, 0.8689], ["O", 0.1677, 0.761, 0.7386], ["Ti", 0.9302, 0.4886, 0.8244], ["O", 0.1882, 0.5987, 0.9065], ["O", 0.9647, 0.0511, 0.9047], ["O", 0.1975, 0.0121, 0.9154], ["O", 0.5055, 0.4873, 0.9604], ["O", 0.882, 0.7216, 0.6381], ["O", 0.6683, 0.2597, 0.8704], ["Ti", 0.842, 0.3227, 0.8828], ["O", 0.977, 0.8586, 0.8709], ["O", 0.6895, 0.2989, 0.75], ["Ti", 0.665, 0.6443, 0.9348], ["Ti", 0.829, 0.3136, 0.659], ["Ti", 0.4972, 0.9569, 0.6923], ["O", 0.2743, 0.6037, 0.6387], ["O", 0.3862, 0.7852, 0.6995], ["O", 0.7071, 0.5837, 0.69], ["O", 0.5483, 0.4123, 0.8609], ["O", 0.5279, 0.616, 0.9097], ["O", 0.7118, 0.5199, 0.9164], ["Ti", 0.8139, 0.4877, 0.9426], ["Ti", 0.6582, 0.7752, 0.774], ["Ti", 0.3119, 0.0296, 0.6537], ["O", 0.1662, 0.0732, 0.6726], ["O", 0.1762, 0.3244, 0.6383], ["O", 0.2951, 0.6559, 0.9619], ["Ti", 0.8075, 0.9796, 0.7221], ["O", 0.0642, 0.4331, 0.8266], ["Ti", 0.9536, 0.0821, 0.8663], ["O", 0.8545, 0.8876, 0.6836], ["O", 0.82, 0.3291, 0.9207], ["O", 0.8123, 0.9338, 0.845], ["O", 0.4547, 0.772, 0.8651], ["O", 0.1815, 0.7665, 0.8612], ["O", 0.5578, 0.5009, 0.6371], ["O", 0.2045, 0.8544, 0.9612], ["O", 0.6891, 0.3469, 0.6385], ["Ti", 0.2561, 0.2591, 0.6669], ["O", 0.1333, 0.6005, 0.6865], ["O", 0.3284, 0.8556, 0.9159], ["O", 0.0224, 0.7844, 0.6926], ["Ti", 0.182, 0.6852, 0.9407], ["O", 0.8874, 0.6427, 0.8392], ["O", 0.2413, 0.6027, 0.7723], ["O", 0.4344, 0.3233, 0.6815], ["O", 0.8061, 0.1503, 0.6394], ["O", 0.0121, 0.4351, 0.7389], ["Ti", 0.3428, 0.0163, 0.9354], ["O", 0.808, 0.8086, 0.9194], ["Ti", 0.481, 0.5163, 0.8763], ["Ti", 0.3577, 0.3307, 0.9422], ["Ti", 0.608, 0.4306, 0.6662], ["Ti", 0.1466, 0.4768, 0.6624], ["O", 0.8254, 0.188, 0.7325], ["O", 0.6973, 0.9511, 0.7558], ["O", 0.6306, 0.6762, 0.8519], ["O", 0.9864, 0.5861, 0.791], ["Ti", 0.0842, 0.5985, 0.7598], ["Ti", 0.7895, 0.9743, 0.6567], ["O", 0.2006, 0.3582, 0.7455], ["O", 0.6938, 0.3322, 0.9632], ["O", 0.2122, 0.3316, 0.9583], ["O", 0.3495, 0.1746, 0.9605], ["Ti", 0.6045, 0.8536, 0.8412], ["O", 0.0082, 0.7223, 0.9124], ["O", 0.4663, 0.0076, 0.6428], ["O", 0.2926, 0.4072, 0.8033], ["O", 0.5748, 0.1008, 0.7908], ["O", 0.5268, 0.0352, 0.7271], ["O", 0.0036, 0.5507, 0.9596], ["O", 0.9044, 0.2119, 0.8696], ["O", 0.655, 0.8456, 0.6368], ["Ti", 0.9886, 0.8701, 0.6599], ["O", 0.9835, 0.452, 0.6384], ["O", 0.6961, 0.0297, 0.9158], ["O", 0.4382, 0.1391, 0.8468], ["O", 0.7796, 0.7572, 0.7991], ["O", 0.5054, 0.0305, 0.9609], ["Ti", 0.1968, 0.7715, 0.7016], ["O", 0.3231, 0.9672, 0.6896], ["Ti", 0.652, 0.1135, 0.7554], ["Ti", 0.6018, 0.1622, 0.8279], ["Ti", 0.4942, 0.2458, 0.8784], ["O", 0.4999, 0.1467, 0.9145], ["O", 0.347, 0.1927, 0.6347], ["Ti", 0.1861, 0.373, 0.8348], ["O", 0.193, 0.3634, 0.6899], ["O", 0.771, 0.3339, 0.8194], ["O", 0.9647, 0.9957, 0.9595], ["O", 0.3901, 0.3299, 0.9034], ["O", 0.7906, 0.804, 0.7368], ["O", 0.6305, 0.0291, 0.8416], ["O", 0.7982, 0.6275, 0.9634], ["Ti", 0.8048, 0.7546, 0.8371], ["Ti", 0.8446, 0.6963, 0.7132], ["O", 0.1608, 0.8814, 0.6371], ["Ti", 0.0061, 0.6958, 0.8732], ["Ti", 0.6654, 0.1424, 0.9373], ["O", 0.9913, 0.1055, 0.7209], ["O", 0.5682, 0.8058, 0.8045], ["O", 0.5107, 0.6135, 0.762]]}, "structure_after_r2scan": {"lattice_angstrom": [[9.567, 5.524, 0.0], [-9.567, 5.524, 0.0], [0.0, 0.0, 46.828]], "sites_fractional": [["Ga", 0.9977, 0.4984, 0.5995], ["Ga", 0.1636, 0.8382, 0.598], ["Ga", 0.9941, 0.0024, 0.5974], ["Ga", 0.1689, 0.3329, 0.5995], ["Ga", 0.3275, 0.6608, 0.6013], ["Ga", 0.3337, 0.1717, 0.5956], ["Ga", 0.5052, 0.5014, 0.6], ["Ga", 0.6618, 0.8327, 0.5979], ["Ga", 0.4964, 0.0022, 0.6003], ["Ga", 0.6664, 0.3369, 0.5997], ["Ga", 0.8366, 0.6742, 0.6005], ["Ga", 0.8299, 0.1663, 0.5988], ["N", 0.1636, 0.6683, 0.5869], ["N", 0.3322, 0.0017, 0.5845], ["N", 0.1631, 0.1664, 0.5846], ["N", 0.3369, 0.5002, 0.5861], ["N", 0.4921, 0.8317, 0.5869], ["N", 0.5034, 0.3367, 0.5844], ["N", 0.6689, 0.6699, 0.5857], ["N", 0.827, 0.0011, 0.5843], ["N", 0.664, 0.168, 0.586], ["N", 0.8346, 0.5052, 0.5864], ["N", 0.9991, 0.8382, 0.5844], ["N", 1.0, 0.3323, 0.5858], ["Ga", 0.1664, 0.6668, 0.5444], ["Ga", 0.3335, 0.9999, 0.5433], ["Ga", 0.1658, 0.1668, 0.5432], ["Ga", 0.3344, 0.5001, 0.5443], ["Ga", 0.4982, 0.833, 0.5445], ["Ga", 0.5015, 0.3347, 0.5433], ["Ga", 0.6673, 0.6668, 0.544], ["Ga", 0.8324, 0.0003, 0.5432], ["Ga", 0.666, 0.1668, 0.5441], ["Ga", 0.8336, 0.5012, 0.5444], ["Ga", 0.9996, 0.8336, 0.5434], ["Ga", 0.0002, 0.3329, 0.544], ["N", 0.0, 0.5, 0.53], ["N", 0.1667, 0.8333, 0.53], ["N", 0.0, 0.0, 0.53], ["N", 0.1667, 0.3333, 0.53], ["N", 0.3333, 0.6667, 0.53], ["N", 0.3333, 0.1667, 0.53], ["N", 0.5, 0.5, 0.53], ["N", 0.6667, 0.8333, 0.53], ["N", 0.5, 0.0, 0.53], ["N", 0.6667, 0.3333, 0.53], ["N", 0.8333, 0.6667, 0.53], ["N", 0.8333, 0.1667, 0.53], ["Ga", 0.0, 0.5, 0.4882], ["Ga", 0.1667, 0.8333, 0.4882], ["Ga", 0.0, 0.0, 0.4882], ["Ga", 0.1667, 0.3333, 0.4882], ["Ga", 0.3333, 0.6667, 0.4882], ["Ga", 0.3333, 0.1667, 0.4882], ["Ga", 0.5, 0.5, 0.4882], ["Ga", 0.6667, 0.8333, 0.4882], ["Ga", 0.5, 0.0, 0.4882], ["Ga", 0.6667, 0.3333, 0.4882], ["Ga", 0.8333, 0.6667, 0.4882], ["Ga", 0.8333, 0.1667, 0.4882], ["N", 0.1667, 0.6667, 0.4746], ["N", 0.3333, 1.0, 0.4746], ["N", 0.1667, 0.1667, 0.4746], ["N", 0.3333, 0.5, 0.4746], ["N", 0.5, 0.8333, 0.4746], ["N", 0.5, 0.3333, 0.4746], ["N", 0.6667, 0.6667, 0.4746], ["N", 0.8333, 1.0, 0.4746], ["N", 0.6667, 0.1667, 0.4746], ["N", 0.8333, 0.5, 0.4746], ["N", 0.0, 0.8333, 0.4746], ["N", 1.0, 0.3333, 0.4746], ["Ga", 0.1667, 0.6667, 0.4328], ["Ga", 0.3333, 1.0, 0.4328], ["Ga", 0.1667, 0.1667, 0.4328], ["Ga", 0.3333, 0.5, 0.4328], ["Ga", 0.5, 0.8333, 0.4328], ["Ga", 0.5, 0.3333, 0.4328], ["Ga", 0.6667, 0.6667, 0.4328], ["Ga", 0.8333, 1.0, 0.4328], ["Ga", 0.6667, 0.1667, 0.4328], ["Ga", 0.8333, 0.5, 0.4328], ["Ga", 0.0, 0.8333, 0.4328], ["Ga", 1.0, 0.3333, 0.4328], ["N", 0.0, 0.5, 0.4191], ["N", 0.1667, 0.8333, 0.4191], ["N", 0.0, 0.0, 0.4191], ["N", 0.1667, 0.3333, 0.4191], ["N", 0.3333, 0.6667, 0.4191], ["N", 0.3333, 0.1667, 0.4191], ["N", 0.5, 0.5, 0.4191], ["N", 0.6667, 0.8333, 0.4191], ["N", 0.5, 0.0, 0.4191], ["N", 0.6667, 0.3333, 0.4191], ["N", 0.8333, 0.6667, 0.4191], ["N", 0.8333, 0.1667, 0.4191], ["Ga", 0.0, 0.5, 0.3773], ["Ga", 0.1667, 0.8333, 0.3773], ["Ga", 0.0, 0.0, 0.3773], ["Ga", 0.1667, 0.3333, 0.3773], ["Ga", 0.3333, 0.6667, 0.3773], ["Ga", 0.3333, 0.1667, 0.3773], ["Ga", 0.5, 0.5, 0.3773], ["Ga", 0.6667, 0.8333, 0.3773], ["Ga", 0.5, 0.0, 0.3773], ["Ga", 0.6667, 0.3333, 0.3773], ["Ga", 0.8333, 0.6667, 0.3773], ["Ga", 0.8333, 0.1667, 0.3773], ["N", 0.1667, 0.6667, 0.3636], ["N", 0.3333, 1.0, 0.3636], ["N", 0.1667, 0.1667, 0.3636], ["N", 0.3333, 0.5, 0.3636], ["N", 0.5, 0.8333, 0.3636], ["N", 0.5, 0.3333, 0.3636], ["N", 0.6667, 0.6667, 0.3636], ["N", 0.8333, 1.0, 0.3636], ["N", 0.6667, 0.1667, 0.3636], ["N", 0.8333, 0.5, 0.3636], ["N", 0.0, 0.8333, 0.3636], ["N", 1.0, 0.3333, 0.3636], ["H", 0.3333, 1.0, 0.3419], ["H", 0.1667, 0.1667, 0.3419], ["H", 0.3333, 0.5, 0.3419], ["H", 0.5, 0.8333, 0.3419], ["H", 0.6667, 0.6667, 0.3419], ["H", 0.6667, 0.1667, 0.3419], ["H", 0.8333, 0.5, 0.3419], ["H", 0.0, 0.8333, 0.3419], ["H", 1.0, 0.3333, 0.3419], ["Ga", 0.0031, 0.5041, 0.9991], ["Ga", 0.1716, 0.8344, 0.9999], ["Ga", 0.9982, 0.9993, 0.9987], ["Ga", 0.1719, 0.3317, 0.9974], ["Ga", 0.3329, 0.6647, 0.0006], ["Ga", 0.3347, 0.1636, 0.0011], ["Ga", 0.503, 0.4994, 0.0002], ["Ga", 0.6679, 0.8306, 0.9995], ["Ga", 0.502, 0.0007, 0.0], ["Ga", 0.6685, 0.331, 0.0023], ["Ga", 0.8331, 0.6639, 0.0015], ["Ga", 0.8319, 0.1618, 0.0004], ["N", 0.1673, 0.6667, 0.0144], ["N", 0.336, 0.9996, 0.0144], ["N", 0.1663, 0.1638, 0.0131], ["N", 0.3352, 0.4986, 0.0133], ["N", 0.5014, 0.8325, 0.0127], ["N", 0.5013, 0.3322, 0.0141], ["N", 0.6668, 0.6652, 0.0143], ["N", 0.8328, 0.9966, 0.0144], ["N", 0.668, 0.1644, 0.0148], ["N", 0.8366, 0.4988, 0.0147], ["N", 0.0023, 0.8334, 0.0124], ["N", 0.0034, 0.3337, 0.0109], ["Ga", 0.1664, 0.6667, 0.0555], ["Ga", 0.3338, 0.9999, 0.0557], ["Ga", 0.1661, 0.1663, 0.0549], ["Ga", 0.3333, 0.4994, 0.055], ["Ga", 0.5005, 0.8335, 0.0549], ["Ga", 0.5001, 0.3334, 0.0556], ["Ga", 0.6663, 0.6666, 0.0556], ["Ga", 0.8333, 0.9992, 0.0554], ["Ga", 0.6667, 0.1659, 0.0559], ["Ga", 0.8343, 0.5, 0.0558], ["Ga", 0.0007, 0.8341, 0.0548], ["Ga", 0.001, 0.3338, 0.0542], ["N", 0.0, 0.5, 0.0691], ["N", 0.1667, 0.8333, 0.0691], ["N", 0.0, 0.0, 0.0691], ["N", 0.1667, 0.3333, 0.0691], ["N", 0.3333, 0.6667, 0.0691], ["N", 0.3333, 0.1667, 0.0691], ["N", 0.5, 0.5, 0.0691], ["N", 0.6667, 0.8333, 0.0691], ["N", 0.5, 0.0, 0.0691], ["N", 0.6667, 0.3333, 0.0691], ["N", 0.8333, 0.6667, 0.0691], ["N", 0.8333, 0.1667, 0.0691], ["Ga", 0.0, 0.5, 0.1109], ["Ga", 0.1667, 0.8333, 0.1109], ["Ga", 0.0, 0.0, 0.1109], ["Ga", 0.1667, 0.3333, 0.1109], ["Ga", 0.3333, 0.6667, 0.1109], ["Ga", 0.3333, 0.1667, 0.1109], ["Ga", 0.5, 0.5, 0.1109], ["Ga", 0.6667, 0.8333, 0.1109], ["Ga", 0.5, 0.0, 0.1109], ["Ga", 0.6667, 0.3333, 0.1109], ["Ga", 0.8333, 0.6667, 0.1109], ["Ga", 0.8333, 0.1667, 0.1109], ["N", 0.1667, 0.6667, 0.1246], ["N", 0.3333, 1.0, 0.1246], ["N", 0.1667, 0.1667, 0.1246], ["N", 0.3333, 0.5, 0.1246], ["N", 0.5, 0.8333, 0.1246], ["N", 0.5, 0.3333, 0.1246], ["N", 0.6667, 0.6667, 0.1246], ["N", 0.8333, 1.0, 0.1246], ["N", 0.6667, 0.1667, 0.1246], ["N", 0.8333, 0.5, 0.1246], ["N", 0.0, 0.8333, 0.1246], ["N", 1.0, 0.3333, 0.1246], ["Ga", 0.1667, 0.6667, 0.1664], ["Ga", 0.3333, 1.0, 0.1664], ["Ga", 0.1667, 0.1667, 0.1664], ["Ga", 0.3333, 0.5, 0.1664], ["Ga", 0.5, 0.8333, 0.1664], ["Ga", 0.5, 0.3333, 0.1664], ["Ga", 0.6667, 0.6667, 0.1664], ["Ga", 0.8333, 1.0, 0.1664], ["Ga", 0.6667, 0.1667, 0.1664], ["Ga", 0.8333, 0.5, 0.1664], ["Ga", 0.0, 0.8333, 0.1664], ["Ga", 1.0, 0.3333, 0.1664], ["N", 0.0, 0.5, 0.1801], ["N", 0.1667, 0.8333, 0.1801], ["N", 0.0, 0.0, 0.1801], ["N", 0.1667, 0.3333, 0.1801], ["N", 0.3333, 0.6667, 0.1801], ["N", 0.3333, 0.1667, 0.1801], ["N", 0.5, 0.5, 0.1801], ["N", 0.6667, 0.8333, 0.1801], ["N", 0.5, 0.0, 0.1801], ["N", 0.6667, 0.3333, 0.1801], ["N", 0.8333, 0.6667, 0.1801], ["N", 0.8333, 0.1667, 0.1801], ["Ga", 0.0, 0.5, 0.2218], ["Ga", 0.1667, 0.8333, 0.2218], ["Ga", 0.0, 0.0, 0.2218], ["Ga", 0.1667, 0.3333, 0.2218], ["Ga", 0.3333, 0.6667, 0.2218], ["Ga", 0.3333, 0.1667, 0.2218], ["Ga", 0.5, 0.5, 0.2218], ["Ga", 0.6667, 0.8333, 0.2218], ["Ga", 0.5, 0.0, 0.2218], ["Ga", 0.6667, 0.3333, 0.2218], ["Ga", 0.8333, 0.6667, 0.2218], ["Ga", 0.8333, 0.1667, 0.2218], ["N", 0.1667, 0.6667, 0.2355], ["N", 0.3333, 1.0, 0.2355], ["N", 0.1667, 0.1667, 0.2355], ["N", 0.3333, 0.5, 0.2355], ["N", 0.5, 0.8333, 0.2355], ["N", 0.5, 0.3333, 0.2355], ["N", 0.6667, 0.6667, 0.2355], ["N", 0.8333, 1.0, 0.2355], ["N", 0.6667, 0.1667, 0.2355], ["N", 0.8333, 0.5, 0.2355], ["N", 0.0, 0.8333, 0.2355], ["N", 1.0, 0.3333, 0.2355], ["H", 0.3333, 1.0, 0.2573], ["H", 0.1667, 0.1667, 0.2573], ["H", 0.3333, 0.5, 0.2573], ["H", 0.5, 0.8333, 0.2573], ["H", 0.6667, 0.6667, 0.2573], ["H", 0.6667, 0.1667, 0.2573], ["H", 0.8333, 0.5, 0.2573], ["H", 0.0, 0.8333, 0.2573], ["H", 1.0, 0.3333, 0.2573], ["O", 0.6757, 0.8108, 0.9601], ["O", 0.7955, 0.1165, 0.9623], ["O", 0.9615, 0.3208, 0.6851], ["Ti", 0.3196, 0.7389, 0.8857], ["Ti", 0.8141, 0.9674, 0.9391], ["Ti", 0.0097, 0.8955, 0.9083], ["O", 0.7337, 0.3381, 0.6901], ["O", 0.8751, 0.5664, 0.7312], ["Ti", 0.3379, 0.5026, 0.7702], ["O", 0.9571, 0.0011, 0.6363], ["O", 0.1222, 0.2002, 0.8472], ["O", 0.6942, 0.9872, 0.6917], ["Ti", 0.8222, 0.3688, 0.7261], ["Ti", 0.0687, 0.3041, 0.7214], ["O", 0.3107, 0.4946, 0.8624], ["O", 0.9576, 0.5044, 0.8678], ["O", 0.1676, 0.761, 0.7389], ["Ti", 0.9386, 0.4886, 0.8235], ["O", 0.1974, 0.5953, 0.9067], ["O", 0.9655, 0.0459, 0.9041], ["O", 0.1942, 0.9973, 0.9163], ["O", 0.5089, 0.4854, 0.9604], ["O", 0.8834, 0.7246, 0.6384], ["O", 0.6666, 0.2786, 0.8711], ["Ti", 0.8406, 0.3307, 0.8821], ["O", 0.9925, 0.8616, 0.8688], ["O", 0.6891, 0.2993, 0.752], ["Ti", 0.6683, 0.6357, 0.9348], ["Ti", 0.8345, 0.3145, 0.66], ["Ti", 0.5001, 0.9496, 0.6989], ["O", 0.2798, 0.6061, 0.6387], ["O", 0.3867, 0.7773, 0.7053], ["O", 0.712, 0.5833, 0.6892], ["O", 0.5294, 0.4265, 0.8643], ["O", 0.5279, 0.6037, 0.9091], ["O", 0.7123, 0.5109, 0.9168], ["Ti", 0.8174, 0.4809, 0.943], ["Ti", 0.6755, 0.7863, 0.7745], ["Ti", 0.3201, 0.0304, 0.6537], ["O", 0.1714, 0.0747, 0.6739], ["O", 0.1774, 0.3245, 0.6387], ["O", 0.3, 0.6516, 0.962], ["Ti", 0.8177, 0.9789, 0.7223], ["O", 0.0706, 0.4321, 0.8248], ["Ti", 0.963, 0.0972, 0.8669], ["O", 0.862, 0.8962, 0.6841], ["O", 0.8227, 0.3263, 0.9203], ["O", 0.8296, 0.9516, 0.8446], ["O", 0.4834, 0.7592, 0.8678], ["O", 0.2059, 0.765, 0.8611], ["O", 0.5517, 0.4987, 0.6376], ["O", 0.2089, 0.8482, 0.9611], ["O", 0.6916, 0.3493, 0.639], ["Ti", 0.2619, 0.2584, 0.6671], ["O", 0.1378, 0.5998, 0.6865], ["O", 0.3373, 0.8512, 0.9158], ["O", 0.0251, 0.7848, 0.6924], ["Ti", 0.1891, 0.6829, 0.9409], ["O", 0.9091, 0.6522, 0.8371], ["O", 0.2565, 0.6077, 0.7735], ["O", 0.4395, 0.3168, 0.6819], ["O", 0.8049, 0.1497, 0.6395], ["O", 0.0228, 0.4407, 0.7377], ["Ti", 0.3486, 0.0147, 0.9353], ["O", 0.8121, 0.8021, 0.9193], ["Ti", 0.498, 0.5693, 0.8716], ["Ti", 0.3556, 0.3233, 0.9433], ["Ti", 0.6095, 0.4309, 0.6657], ["Ti", 0.1517, 0.4757, 0.6619], ["O", 0.8279, 0.1964, 0.7339], ["O", 0.7117, 0.9571, 0.7562], ["O", 0.662, 0.6935, 0.8492], ["O", 0.9874, 0.5787, 0.789], ["Ti", 0.0995, 0.6, 0.76], ["Ti", 0.791, 0.9774, 0.6572], ["O", 0.2149, 0.3652, 0.7459], ["O", 0.6972, 0.3282, 0.9635], ["O", 0.209, 0.3245, 0.9592], ["O", 0.3501, 0.1675, 0.9614], ["Ti", 0.6268, 0.8698, 0.8419], ["O", 0.0121, 0.718, 0.91], ["O", 0.4632, 0.012, 0.6391], ["O", 0.313, 0.4169, 0.8041], ["O", 0.5889, 0.1058, 0.7942], ["O", 0.5204, 0.0259, 0.7331], ["O", 0.0074, 0.5478, 0.9594], ["O", 0.9009, 0.2166, 0.8697], ["O", 0.6595, 0.8468, 0.6373], ["Ti", 0.9928, 0.8734, 0.66], ["O", 0.987, 0.4539, 0.6386], ["O", 0.6971, 0.0223, 0.9159], ["O", 0.439, 0.1536, 0.8476], ["O", 0.8102, 0.7822, 0.7979], ["O", 0.5068, 0.0258, 0.9609], ["Ti", 0.1988, 0.7686, 0.7019], ["O", 0.3346, 0.9616, 0.6893], ["Ti", 0.6598, 0.1189, 0.7584], ["Ti", 0.6013, 0.1676, 0.8312], ["Ti", 0.4882, 0.2596, 0.88], ["O", 0.5057, 0.1415, 0.9148], ["O", 0.3446, 0.1906, 0.6347], ["Ti", 0.1982, 0.3822, 0.8346], ["O", 0.2045, 0.3695, 0.6901], ["O", 0.778, 0.3338, 0.8219], ["O", 0.9661, 0.9972, 0.9601], ["O", 0.3671, 0.2841, 0.9068], ["O", 0.7994, 0.8059, 0.7366], ["O", 0.6206, 0.029, 0.8466], ["O", 0.801, 0.6229, 0.9632], ["Ti", 0.8377, 0.7743, 0.8355], ["Ti", 0.8493, 0.6929, 0.7132], ["O", 0.1639, 0.885, 0.6372], ["Ti", 0.0271, 0.7012, 0.8714], ["Ti", 0.6663, 0.1366, 0.9367], ["O", 0.9982, 0.1126, 0.7223], ["O", 0.5891, 0.8215, 0.8055], ["O", 0.5275, 0.6222, 0.7633]]}, "definitions": "The barrier for holes is the channel's valence edge less the insulator's, and that for electrons is the insulator's conduction edge less the channel's. By our own rule, the glass's valence edge passes over one filled level for every 20 anions, which in oxides usually puts it 0.2 to 0.7 eV under the highest, and with nitrogen can put it further. Its conduction edge passes over up to as many empty levels that are spread over fewer than ten atoms.", "notes_on_the_results": {"known_limit": "Against 12 measured cases on GaN and SiC, ten of this method's conduction edges were within about 0.8 eV, as often high as low. MgO's was about 3 eV too low, and that of an oxide of Al and Ti 1.5 eV too high. So a change in the barrier for electrons between insulators was no better than predicting none. "}, "run_times": ["r²SCAN and HSE06 on the channel's crystal (4 atoms): 11 s on 16 vCPUs (Intel Xeon).", "melt, quench and vibrations of the glass with PET-MAD, 6 runs (105 atoms): 1,273 to 3,228 s each on 4 vCPUs (AMD EPYC, Intel Xeon).", "r²SCAN relaxation of the glass in the DFT code, 6 runs (105 atoms): 143 to 1,404 s each on 16 vCPUs (AMD EPYC, Intel Xeon).", "levels of the glass in the DFT code, once with HSE06 and twice with dielectric-dependent PBE0, 6 runs (105 atoms): 282 to 732 s each on 16 vCPUs (AMD EPYC).", "melt and quench of the insulator on the channel with PET-MAD, 10 runs (285 atoms): 638 to 1,809 s each on 16 vCPUs (AMD EPYC, Intel Xeon).", "r²SCAN relaxation of the stack in the DFT code, 10 runs (375 atoms): 425 to 1,626 s each on 16 vCPUs (AMD EPYC, Intel Xeon)."]}